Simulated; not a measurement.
{"material": "amorphous SiO₂/largely crystalline HfO₂ with an oxide layer of Al, at 10.9×10¹⁴ cations/cm²", "family": "thinner and thicker dipole layers between amorphous silica and largely crystalline hafnia", "design": {"dopant": "Al", "codopant": null, "share": 50, "cations": 12}, "added_cations_1e14_per_cm2": {"Al": 10.88}, "method": "Learned potentials made this structure. NEP89 quenched the two films, and PET-MAD relaxed them, and then, with every mass set to 25 u, melted the middle of the stack at 5000 K, held it at 3200 K for 4.5 ps, cooled it to 1400 K in 9 ps and then to 100 K, and relaxed it. r²SCAN at 500 eV (PAW, Γ point, dipole correction) then relaxed it for up to 12 steps, towards 0.12 eV/Å. Atoms tagged 0 stayed where the potentials put them, and those tagged 2 moved as one body. The undoped stacks' and crystalline oxides' values were calculated beforehand in the DFT code, with the same PAW files. A threshold shift is the vacuum step of a blank, which is the same stack with a layer of HfO₂, less this stack's. The blank's layer has as many cations as this one. What HSE06 adds to the blank is taken from a blank with eight. No cell was tested for whether bonds still join the silica to the hafnia.", "check_against_measurements": "At this dose the method failed its check. With La, Al and Y, mean shifts from the blank were 0.37 V off, where predicting no shift gives 0.29, though the three came out in the measured order. From the stack with no layer, which wasn't the check's zero, they were 0.20 V off. The measured values were interpolated or scaled from other doses, and the other elements and quantities are unchecked at this one. Measured with Al alone, in other stacks: +40 mV for each 10¹⁴/cm² (Suarez-Segovia et al., IEEE Electron Device Letters), and +0.12 V for 0.56 nm of its oxide (Zheng et al., IEEE Transactions on Electron Devices, 2022).", "limits": "There is no silicon channel, gate metal or fixed charge, and the layer was put at the interface by hand. The potentials have no explicit long-range electrostatics. PET-MAD's energies favour large dipoles more than r²SCAN's do, so it probably exaggerates differences between layers. The slab's free faces can set its gap. The melt's height is fixed by an assumed volume for each oxide, which the added thickness mostly repeats.", "note": "This is one small glass. Its step scatters from glass to glass by 0.6 to 1.2 V, depending on the layer, so only the mean of many is a prediction. A state's shares are as the DFT code divides it among the atoms, and another division would give other shares.", "zero_of_the_shifts": "The blank only adds HfO₂ to HfO₂, which should shift nothing, yet its vacuum step lies 0.41 ± 0.05 V from that of the stack with no layer, for an unknown cause. So the zero of these shifts is unsure by about that much, and those from the blank were mostly more negative than the measured ones.", "threshold_shift_of_all_cells_V": {"mean": 0.295, "standard_error": 0.088, "cells": 125, "mean_from_the_stack_with_no_layer": 0.718}, "r2SCAN": {"vacuum_step_hafnia_less_silica_eV": -1.427, "slab_gap_eV": 4.305, "highest_filled_state_shares": {"O": 0.93, "Si": 0.0, "Hf": 0.02, "Al": 0.05}, "lowest_empty_state_shares": {"O": 0.41, "Si": 0.0, "Hf": 0.58, "Al": 0.01}, "threshold_shift_V": -0.52, "largest_force_left_eV_per_angstrom": 0.103, "dopants": {"Al": {"effective_coordination_number": 4.05, "oxygen_bond_angstrom": 1.786, "share_of_its_oxygens_on_Si": 0.26, "share_of_its_oxygens_on_Hf": 0.61}}, "Si_O_Si_bridges": 44, "oxygens_on_one_Si": 8, "O_O_bonds": 0}, "structure_from_the_learned_potentials": {"cell_angstrom": [10.5, 10.5, 30.0], "elements": "O O O O O Si O Si O O O O Si O Si O Si O Si O O O O Si O Si Si Si O Si O O O Si O Si Si O Si Si O O Si O O Si O Si O O O O O O O Si Si O O O O Si O O O O O O Si O O Si O O O O Hf O Hf Hf Hf Hf O O O O O O O Hf O O O O O O Hf O Hf Hf O O O O O O Hf O O O O Hf O Hf O O O Hf O Hf O O O O Hf O O O O O Hf Hf Hf O O Hf Hf O O Hf O Hf Hf Hf Al Al O O O O Al O O Al O O Al O Al Al O Al O O O Al O Al O Al O Al O O", "tags": "111010001010100110011111111010010001111111010010001100111010000001000010112111222221212221211121221211112122112121212222221122122212111112112112111111111111111111111111111111", "positions_angstrom": [[3.527, 2.12, 10.143], [2.362, 7.767, 10.158], [3.612, 6.355, 12.32], [7.817, 4.798, 8.256], [9.797, 0.512, 12.563], [1.522, 1.25, 6.505], [5.402, 3.393, 7.999], [4.64, 0.647, 6.636], [8.559, 1.71, 14.424], [2.52, 8.545, 5.685], [4.122, 4.841, 10.022], [1.077, 5.396, 6.986], [4.227, 0.706, 9.668], [9.558, 6.74, 8.217], [8.636, 4.002, 7.1], [9.742, 1.017, 9.884], [1.354, 8.136, 11.395], [3.071, 0.876, 6.391], [10.462, 2.067, 8.859], [0.497, 6.822, 11.735], [8.414, 6.628, 12.288], [7.68, 6.996, 9.776], [5.018, 9.188, 13.264], [9.754, 5.822, 11.832], [0.877, 3.031, 9.822], [7.226, 7.174, 11.302], [5.956, 9.9, 12.072], [1.106, 8.886, 6.403], [0.642, 2.492, 13.882], [4.436, 5.568, 6.004], [0.708, 10.421, 5.942], [10.201, 4.633, 12.827], [4.964, 9.688, 6.003], [10.241, 6.297, 6.798], [1.336, 2.779, 5.9], [7.049, 1.183, 14.254], [4.597, 5.362, 11.513], [6.788, 0.569, 12.798], [2.054, 2.492, 10.792], [0.069, 0.331, 11.142], [4.99, 4.051, 12.332], [9.415, 5.12, 10.398], [2.011, 4.146, 6.532], [0.296, 9.272, 10.876], [1.316, 8.785, 8.029], [4.153, 4.334, 8.484], [1.476, 1.096, 11.397], [5.995, 3.208, 6.475], [0.04, 7.7, 6.02], [4.352, 5.691, 7.625], [3.386, 2.026, 13.782], [6.947, 8.744, 11.569], [7.597, 3.036, 6.369], [9.241, 5.176, 6.13], [2.973, 10.216, 9.539], [10.019, 1.283, 13.951], [1.119, 3.964, 13.217], [9.753, 3.099, 7.841], [5.267, 2.26, 17.276], [5.626, 4.54, 5.61], [3.855, 8.33, 7.924], [4.02, 8.399, 6.294], [4.667, 7.1, 5.558], [5.421, 1.825, 5.871], [1.115, 1.322, 8.05], [5.167, 0.097, 10.85], [2.792, 3.655, 7.885], [5.012, 0.698, 8.221], [2.661, 8.774, 8.946], [3.067, 4.83, 5.49], [5.918, 6.298, 11.437], [8.626, 5.834, 9.186], [3.002, 8.317, 17.61], [2.066, 0.218, 20.882], [2.182, 1.98, 24.508], [0.489, 2.625, 18.977], [3.782, 9.605, 20.475], [9.186, 8.267, 20.553], [7.432, 8.378, 24.081], [2.181, 5.791, 22.986], [0.432, 8.379, 24.084], [0.432, 3.127, 24.084], [7.432, 6.904, 22.693], [9.072, 0.278, 20.818], [0.431, 9.629, 22.499], [2.202, 8.23, 20.224], [0.433, 1.656, 22.694], [5.683, 7.232, 24.508], [0.432, 4.379, 22.501], [5.472, 7.436, 18.178], [9.18, 9.672, 24.455], [4.039, 0.206, 18.778], [5.828, 5.506, 20.893], [2.221, 2.999, 16.466], [9.181, 1.98, 24.507], [5.501, 3.079, 20.395], [3.933, 8.377, 24.085], [7.431, 1.655, 22.693], [5.656, 1.577, 19.061], [5.681, 5.791, 22.986], [4.007, 6.102, 18.994], [9.002, 1.212, 17.143], [5.442, 8.95, 16.864], [7.402, 7.792, 18.855], [2.182, 7.231, 24.51], [7.87, 5.113, 18.782], [5.681, 0.542, 22.983], [9.182, 7.23, 24.509], [5.679, 0.29, 20.852], [10.495, 10.444, 18.729], [3.93, 4.377, 22.502], [0.416, 9.386, 20.329], [7.431, 9.628, 22.498], [2.047, 6.67, 18.874], [3.93, 9.627, 22.5], [1.847, 0.67, 17.259], [2.179, 9.672, 24.458], [2.181, 0.542, 22.984], [0.432, 6.905, 22.695], [9.182, 0.543, 22.982], [5.682, 1.982, 24.508], [5.681, 4.423, 24.46], [9.195, 3.035, 20.714], [9.245, 5.535, 20.883], [7.432, 3.127, 24.084], [3.932, 1.655, 22.695], [1.925, 4.746, 14.327], [3.931, 6.904, 22.697], [7.43, 4.378, 22.5], [2.179, 4.422, 24.461], [7.369, 4.074, 20.407], [9.182, 5.792, 22.985], [7.292, 9.279, 20.32], [0.932, 8.101, 15.687], [6.025, 2.404, 14.491], [2.269, 1.403, 15.179], [4.072, 4.555, 20.349], [9.181, 4.421, 24.457], [0.268, 7.871, 18.436], [9.212, 1.563, 19.233], [5.682, 9.673, 24.457], [0.339, 4.169, 20.408], [9.142, 6.709, 19.184], [3.932, 3.127, 24.085], [4.609, 3.24, 13.75], [3.633, 7.866, 13.151], [3.663, 10.453, 15.631], [9.041, 6.478, 16.966], [0.356, 0.47, 15.122], [2.423, 5.941, 16.806], [7.763, 10.378, 16.92], [2.21, 8.691, 12.63], [9.157, 9.309, 16.59], [5.883, 3.359, 16.086], [2.154, 5.402, 20.781], [5.361, 8.385, 20.101], [2.806, 4.561, 15.812], [0.406, 5.437, 18.898], [2.498, 7.537, 16.045], [2.025, 2.344, 18.15], [2.085, 3.628, 11.954], [10.083, 7.824, 16.694], [6.096, 6.116, 16.958], [6.74, 0.009, 15.377], [7.451, 2.5, 19.046], [10.428, 0.126, 16.925], [3.81, 7.843, 14.913], [3.342, 10.038, 17.339], [7.476, 3.928, 16.163], [5.001, 9.314, 15.19], [3.104, 3.172, 19.224], [7.667, 5.368, 17.015], [4.461, 4.173, 15.298], [7.171, 10.491, 18.627]]}, "structure_after_r2SCAN": {"cell_angstrom": [10.5, 10.5, 30.0], "elements": "O O O O O Si O Si O O O O Si O Si O Si O Si O O O O Si O Si Si Si O Si O O O Si O Si Si O Si Si O O Si O O Si O Si O O O O O O O Si Si O O O O Si O O O O O O Si O O Si O O O O Hf O Hf Hf Hf Hf O O O O O O O Hf O O O O O O Hf O Hf Hf O O O O O O Hf O O O O Hf O Hf O O O Hf O Hf O O O O Hf O O O O O Hf Hf Hf O O Hf Hf O O Hf O Hf Hf Hf Al Al O O O O Al O O Al O O Al O Al Al O Al O O O Al O Al O Al O Al O O", "tags": "111010001010100110011111111010010001111111010010001100111010000001000010112111222221212221211121221211112122112121212222221122122212111112112112111111111111111111111111111111", "positions_angstrom": [[3.503, 2.078, 10.195], [2.379, 7.781, 10.169], [3.816, 6.361, 12.264], [7.817, 4.798, 8.256], [9.69, 0.437, 12.52], [1.522, 1.25, 6.505], [5.402, 3.393, 7.999], [4.64, 0.647, 6.636], [8.373, 1.514, 14.44], [2.52, 8.545, 5.685], [4.134, 4.773, 10.035], [1.077, 5.396, 6.986], [4.207, 0.685, 9.668], [9.558, 6.74, 8.217], [8.636, 4.002, 7.1], [9.721, 0.995, 9.854], [1.316, 8.081, 11.376], [3.071, 0.876, 6.391], [10.462, 2.067, 8.859], [0.54, 6.711, 11.677], [8.468, 6.658, 12.293], [7.659, 6.974, 9.793], [4.83, 9.121, 13.332], [9.756, 5.775, 11.827], [0.873, 3.006, 9.839], [7.187, 6.981, 11.327], [5.78, 9.729, 12.1], [1.106, 8.886, 6.403], [0.435, 2.376, 13.914], [4.436, 5.568, 6.004], [0.708, 10.421, 5.942], [10.124, 4.579, 12.842], [4.964, 9.688, 6.003], [10.241, 6.297, 6.798], [1.336, 2.779, 5.9], [6.881, 0.949, 14.276], [4.655, 5.192, 11.542], [6.721, 0.317, 12.815], [2.014, 2.422, 10.828], [0.005, 0.272, 11.118], [4.766, 3.857, 12.401], [9.39, 5.092, 10.393], [2.011, 4.146, 6.532], [0.239, 9.203, 10.868], [1.316, 8.785, 8.029], [4.153, 4.334, 8.484], [1.416, 1.016, 11.387], [5.995, 3.208, 6.475], [0.04, 7.7, 6.02], [4.352, 5.691, 7.625], [3.15, 1.846, 13.832], [6.6, 8.449, 11.616], [7.597, 3.036, 6.369], [9.241, 5.176, 6.13], [2.934, 10.233, 9.498], [9.846, 1.143, 13.952], [0.987, 3.822, 13.265], [9.753, 3.099, 7.841], [5.097, 1.891, 17.273], [5.626, 4.54, 5.61], [3.855, 8.33, 7.924], [4.02, 8.399, 6.294], [4.667, 7.1, 5.558], [5.421, 1.825, 5.871], [1.115, 1.322, 8.05], [5.096, -0.0, 10.857], [2.792, 3.655, 7.885], [5.012, 0.698, 8.221], [2.661, 8.774, 8.946], [3.067, 4.83, 5.49], [6.164, 5.774, 11.461], [8.626, 5.834, 9.186], [2.796, 8.061, 17.668], [1.77, -0.052, 20.928], [1.888, 1.692, 24.552], [0.291, 2.376, 19.062], [3.495, 9.358, 20.517], [8.912, 8.008, 20.589], [7.138, 8.089, 24.125], [1.887, 5.503, 23.03], [0.138, 8.091, 24.128], [0.138, 2.839, 24.127], [7.138, 6.616, 22.737], [8.782, 0.019, 20.857], [0.137, 9.341, 22.543], [1.935, 7.966, 20.259], [0.139, 1.368, 22.738], [5.389, 6.944, 24.551], [0.138, 4.091, 22.545], [5.156, 7.24, 18.21], [8.886, 9.384, 24.499], [3.745, 0.002, 18.858], [5.543, 5.257, 20.938], [2.0, 2.767, 16.537], [8.887, 1.692, 24.551], [5.264, 2.834, 20.468], [3.639, 8.089, 24.129], [7.137, 1.367, 22.737], [5.396, 1.34, 19.13], [5.387, 5.503, 23.029], [3.754, 5.829, 19.023], [8.814, 1.016, 17.179], [5.06, 8.898, 16.991], [7.112, 7.591, 18.884], [1.888, 6.943, 24.554], [7.522, 4.929, 18.792], [5.387, 0.254, 23.027], [8.888, 6.942, 24.553], [5.411, 0.032, 20.892], [10.246, 10.215, 18.778], [3.636, 4.089, 22.546], [0.145, 9.122, 20.359], [7.137, 9.34, 22.542], [1.787, 6.41, 18.912], [3.636, 9.339, 22.544], [1.628, 0.409, 17.287], [1.885, 9.384, 24.502], [1.887, 0.254, 23.028], [0.138, 6.617, 22.738], [8.888, 0.255, 23.026], [5.388, 1.694, 24.552], [5.387, 4.135, 24.504], [8.928, 2.786, 20.75], [8.934, 5.278, 20.905], [7.138, 2.839, 24.128], [3.638, 1.367, 22.739], [1.797, 4.585, 14.389], [3.637, 6.616, 22.741], [7.136, 4.09, 22.544], [1.885, 4.134, 24.504], [7.11, 3.849, 20.434], [8.888, 5.504, 23.029], [7.03, 9.042, 20.356], [0.735, 7.866, 15.748], [5.817, 2.136, 14.497], [2.051, 1.189, 15.232], [3.814, 4.287, 20.391], [8.887, 4.133, 24.501], [0.011, 7.637, 18.483], [8.959, 1.327, 19.287], [5.388, 9.385, 24.501], [0.052, 3.934, 20.446], [8.846, 6.479, 19.204], [3.638, 2.839, 24.129], [4.392, 3.03, 13.808], [3.537, 7.76, 13.2], [3.439, 10.271, 15.636], [8.786, 6.277, 16.994], [0.142, 0.294, 15.122], [2.208, 5.713, 16.85], [7.587, 10.196, 16.975], [2.118, 8.576, 12.665], [8.959, 9.106, 16.624], [5.675, 3.039, 16.126], [1.881, 5.106, 20.802], [5.067, 8.147, 20.125], [2.613, 4.315, 15.896], [0.122, 5.202, 18.932], [2.312, 7.308, 16.076], [1.811, 2.054, 18.209], [1.98, 3.519, 12.02], [9.863, 7.603, 16.728], [5.869, 6.078, 16.885], [6.561, -0.226, 15.411], [7.193, 2.275, 19.091], [10.242, -0.086, 16.965], [3.644, 7.673, 14.963], [3.27, 9.773, 17.354], [7.201, 3.742, 16.206], [4.817, 9.191, 15.242], [2.968, 2.862, 19.218], [7.373, 5.21, 17.013], [4.264, 3.899, 15.392], [6.969, 10.278, 18.67]]}, "run_times": ["melt and quench of 2 cells with the learned potential PET-MAD, 64 runs (174 atoms): 3,056 to 6,190 s each on 4 vCPUs (AMD EPYC).", "r²SCAN relaxation, 128 runs (174 atoms): 103 to 1,002 s each on 16 vCPUs (AMD EPYC, Intel Xeon).", "HSE06 single point, 4 runs (174 atoms): 357 to 930 s each on 16 vCPUs (AMD EPYC, Intel Xeon)."]}